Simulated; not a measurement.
{"formula": "Na3ReCl7", "space_group": "Cm", "property": "electric field gradients and quadrupole couplings", "method": {"name": "r²SCAN+rVV10", "program": "dft", "known_error": "In our tests on 74 crystals, none a known magnet or with a U, 83 quadrupole couplings lay typically 10% from the measured ones, but small ones can be far off, and in four salts with nearly degenerate d orbitals Fe's Mössbauer splittings were mostly 1.6 to 3 times too large."}, "notes": ["The gradients are for atoms at rest. Vzz is the tensor's principal value of largest size. A coupling is the size of eQVzz/h, for the isotope's tabulated quadrupole moment Q (Stone, IAEA, INDC(NDS)-0833, 2021). A site's number counts its element's sites in the structure's order. The gradients are calculated with harder PAW data than usual, which can change the gradients at elements other than Re by about a tenth.", "Spin–orbit coupling is left out, which can move the gradients at and beside Re. In our tests it moved some heavy elements' by next to nothing, and Bi's in Bi₂Se₃ by over half.", "The gradients are those of the magnetic state, whose order, uneven filling of the orbitals or slight distortion can give a site a gradient or an asymmetry that the structure's symmetry forbids. Where it makes a site's atoms differ, the largest is given. An NQR line leaves out the hyperfine field of that order, which would split it.", "The remaining notes are on the crystal's structure and ground state.", "Without a U, the gap in r²SCAN+rVV10 of a compound with moments on an open d shell can be several times too narrow.", "With spin–orbit coupling a gap in r²SCAN+rVV10 is usually too narrow, so it needn't be nearer the real one than the gap without.", "The magnetic orders were compared without spin–orbit coupling, which is strong on Re, and can change which is lowest.", "r²SCAN+rVV10 can choose the wrong magnetic order, or give one to a crystal that really has none."], "caution": "Some of these results are doubtful; see the notes after them.", "structure": {"cell": {"a": 10.729, "b": 8.537, "c": 6.608, "beta": 94.6}, "sites": [["Na", "2a", 0, 0, 0], ["Na", "4b", 0.1732, 0.2677, 0.4726], ["Re", "2a", 0.6595, 0, 0.9709], ["Cl", "2a", 0.0753, 0, 0.3883], ["Cl", "2a", 0.5344, 0, 0.2478], ["Cl", "2a", 0.7939, 0, 0.6953], ["Cl", "4b", 0.0332, 0.3041, 0.8037], ["Cl", "4b", 0.29, 0.3037, 0.1233]], "relaxed_in": "r²SCAN+rVV10", "starting_structure": "a calculated one from the Alexandria database"}, "values": {"sites": {"Na1": {"Vzz_1e21_V_per_m2": -1.02, "asymmetry": 0.57, "isotope": "23Na", "quadrupole_coupling_size_MHz": 2.56, "highest_NQR_line_MHz": 1.35}, "Na2": {"Vzz_1e21_V_per_m2": 1.29, "asymmetry": 0.88, "isotope": "23Na", "quadrupole_coupling_size_MHz": 3.24, "highest_NQR_line_MHz": 1.82}, "Re": {"Vzz_1e21_V_per_m2": 6.01, "asymmetry": 0.08, "Vzz_axis": "towards a neighbouring Cl", "isotope": "187Re", "quadrupole_coupling_size_MHz": 282, "highest_NQR_line_MHz": 84.4}, "Cl1": {"Vzz_1e21_V_per_m2": -2.09, "asymmetry": 0.31, "isotope": "35Cl", "quadrupole_coupling_size_MHz": 4.14, "highest_NQR_line_MHz": 2.1}, "Cl2": {"Vzz_1e21_V_per_m2": 15.1, "asymmetry": 0.02, "isotope": "35Cl", "quadrupole_coupling_size_MHz": 29.8, "highest_NQR_line_MHz": 14.9}, "Cl3": {"Vzz_1e21_V_per_m2": 13.4, "asymmetry": 0.12, "isotope": "35Cl", "quadrupole_coupling_size_MHz": 26.4, "highest_NQR_line_MHz": 13.2}, "Cl4": {"Vzz_1e21_V_per_m2": 14.4, "asymmetry": 0.14, "isotope": "35Cl", "quadrupole_coupling_size_MHz": 28.5, "highest_NQR_line_MHz": 14.3}, "Cl5": {"Vzz_1e21_V_per_m2": 14.8, "asymmetry": 0.2, "isotope": "35Cl", "quadrupole_coupling_size_MHz": 29.3, "highest_NQR_line_MHz": 14.8}}}, "ground_state": {"method": "r²SCAN+rVV10", "program": "dft", "energy_above_hull_meV_per_atom": 79, "magnetic_order": "antiferromagnetic"}, "notes_on_the_results": {"notes": ["By Löwdin's projections, Re's d orbitals hold 5.28 electrons, and dxy + dx²−y² − (dxz + dyz)/2 − dz² is +0.02, with z along the axis of Vzz. These counts move charge from anions to cations, so they compare only between sites with like neighbours, and to about 0.03 electron. A positive imbalance makes Vzz more positive, but uneven p orbitals, which aren't counted, often outweigh it.", "Where the asymmetry is near 1, Vzz's sign and axis say little."]}, "run_times": {"this_property": ["r²SCAN+rVV10 single point with electric field gradients (22 atoms, 72 k-points, spin-polarised, 800 eV cutoff): 4.2 min on 16 vCPUs (Intel Xeon).", "r²SCAN+rVV10 single point (22 atoms, 72 k-points, spin-polarised): 2.0 min on 16 vCPUs (Intel Xeon).", "Together these used 99 vCPU-minutes."]}}